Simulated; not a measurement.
{"formula": "Bi3InSn2Se8", "space_group": "C2/m", "property": "point defect", "of": {"defect": "Zr on Bi's site", "site": ["Bi", "2a", 0, 0, 0]}, "method": {"name": "r²SCAN+rVV10 supercell at one k-point, searched from several starting structures in PBEsol, corrected for its size, and set against HSE06's band edges", "program": "VASP 6.6.1, with our DFT code for the band edges and the permittivity, and pydefect 0.10.1 for the correction", "known_error": "Twenty donors' levels were 0.15 eV from measured ones on average, but the seven deeper than 0.1 eV were 0.4 off and the worst 1.4; formation energies were 0.5 eV off for Schottky and Frenkel pairs, nearly all in halides, and a like calculation of neutral oxygen vacancies was 0.8 eV off."}, "notes": ["Charges from +1 to −1 were calculated, in a supercell of 70 atoms whose images lie 12.4 Å apart. There, at one mean-value k-point, away from Γ, VASP relaxed eleven defect structures with PBEsol, and then, with r²SCAN+rVV10, the best at each charge that the defect held. A relaxation stops, often at its first step in the second functional, once it is predicted to gain under 4 meV more in the first or 8 meV in the second, and that gain is counted. One that runs out of steps may have up to 50 meV left. The size correction (after Kumagai and Oba) uses a static permittivity of 26 to 69 by axis. Of two sites it is on the one that is lowest at a charge of +1, by 0.06 eV in PBEsol. Its other charges were started only there, and on another site its levels may differ.", "Only the nearest neighbours are listed, so longer bonds may be left out.", "The remaining notes are on the crystal's structure and ground state.", "Without spin–orbit coupling, the gap in r²SCAN+rVV10 of a compound of Pb, Bi or Po can be far wider than the real one, as it is in PbTe and Bi₂Te₃.", "With spin–orbit coupling a gap in r²SCAN+rVV10 is usually too narrow, so it needn't be nearer the real one than the gap without."], "caution": "Some of these results are doubtful; see the notes after them.", "structure": {"cell": {"a": 13.636, "b": 4.123, "c": 15.429, "beta": 114.09}, "sites": [["Bi", "2a", 0, 0, 0], ["Bi", "4i", 0.3495, 0, 0.1396], ["In", "2d", 0, 0.5, 0.5], ["Sn", "4i", 0.2819, 0, 0.6428], ["Se", "4i", 0.0028, 0, 0.1918], ["Se", "4i", 0.1184, 0, 0.4648], ["Se", "4i", 0.3354, 0, 0.9365], ["Se", "4i", 0.3397, 0, 0.3209]], "relaxed_in": "r²SCAN+rVV10", "starting_structure": "a calculated one from the Open Quantum Materials Database"}, "values": {"host_band_gap_eV": 0.65, "stable_charges": [1, 0], "transition_levels": [{"charges": "+1/0", "above_valence_band_eV": 0.65, "below_conduction_band_eV": 0.0, "kind": "shallow donor"}], "formation_energy_with_fermi_level_at_valence_band_top_eV": {"+1": -0.06, "0": 0.59}, "formation_energy_with_fermi_level_in_mid_gap_eV": 0.27, "growth_for_these_energies": {"favours_the_defect": "most", "chemical_potentials_from_elements_at_0_K_eV": {"Zr": -3.48, "Bi": -0.17}, "in_equilibrium_with": ["the phases into which the crystal would decompose, in its place", "solid Bi₂Se₃ from the Materials Project", "solid SnSe from the Materials Project", "solid In₂Se₃ (structure by analogy)", "solid BiIn₂Se₄ (structure by analogy)", "solid ZrSnSe₃ (structure by analogy)"]}}, "ground_state": {"method": "r²SCAN+rVV10", "program": "our DFT code", "energy_above_hull_meV_per_atom": 8, "magnetic_order": "none"}, "notes_on_the_results": {"notes": ["Aligned by the mean electrostatic potential, HSE06's valence-band top lies 0.14 eV below r²SCAN+rVV10's, and its conduction-band bottom 0.05 eV above r²SCAN+rVV10's, whose gap is 0.46 eV with the supercell's settings. Spin–orbit coupling is left out, and may narrow that gap by up to about 1 eV. Unless it is said below, a deep level stays put while those edges move, so its depth changes by that edge's shift.", "The level (+1/0) is shallow: no deeper state of its electron was found by a search that began in PBEsol, and a hydrogen-like model with a calculated band mass of 0.18 free-electron masses binds it by under 0.01 eV.", "At a charge of +1, it has 6 Se at 2.71 to 2.76 Å, where Bi had 6 Se at 2.91 to 2.94 Å.", "These energies put the crystal 8 meV per atom above its competing phases of other formulas, which is within the functional's error, so it is taken as level with them, which narrows the chemical potentials' range or fixes them.", "Where Zr has a partly filled d or f shell, its levels are less sure, since r²SCAN misplaces such a shell. At a charge of −1 the extra electrons spread widely from each of the search's usual starting structures that settled in PBEsol, whose conduction band lies too low. So four distorted starting structures were relaxed again at a k-point where that band lies 0.22 eV higher. None gave a settled structure with those electrons localised in the gap. A DX centre isn't ruled out.", "With the Fermi level less than 0.06 eV above the valence-band top its energy is below zero, so it would form until it had pushed the Fermi level back.", "The remaining notes are on the crystal's structure and ground state.", "Spin–orbit coupling takes the ground state's density of states at the Fermi level from 0.00 to 0.03 per eV per atom."]}, "run_times": {"this_property": ["Our DFT code, r²SCAN single point (14 atoms, 36 k-points): 12 s on 4 vCPUs (AMD EPYC).", "Our DFT code, r²SCAN single point (14 atoms, 135 k-points): 10 s on 16 vCPUs (Intel Xeon).", "Our DFT code, r²SCAN single point with band energies, 3 runs (14 atoms, 80 k-points): from 26 s (bands at 10 k-points) to 75 s (bands at 98 k-points) on 4 vCPUs (Intel Xeon), summing to 2.2 min.", "Our DFT code, r²SCAN single point with band energies, 3 runs (14 atoms): from 7 s (64 k-points, bands at 4 k-points) to 15 s (80 k-points, bands at 10 k-points) on 16 vCPUs, summing to 32 s.", "Our DFT code, HSE06 single point with band energies (14 atoms, 40 k-points, bands at 4 k-points): 3.2 min on 32 vCPUs (AMD EPYC).", "Our DFT code, r²SCAN DFPT Γ-point phonons, permittivity and Born charges with their ground state (14 atoms, 135 k-points, 270-point k-mesh for the density and further k-points of its own for the field's response): 5.9 min on 16 vCPUs (AMD EPYC).", "pydefect, finite-size charge corrections, 11 runs: 2 to 3 s each on 4 vCPUs, summing to 24 s.", "Its runs, timed or not, include those on the perfect crystal, and any on an element, but not those behind its hull of competing phases."]}}